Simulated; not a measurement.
{"conductor": "Ru (hcp)", "boundary": "(33-61)[1-100] symmetric tilt boundary", "disorientation_deg": 12, "series": ["The resistance of grain boundaries in Ru (hcp): symmetric tilt about [1-100]", "The resistance of grain boundaries in Ru (hcp): twins by 180° about the boundary's normal", "The resistance of the (33-61)[1-100] symmetric tilt boundary in hcp conductors"], "method": "Landauer transmission at zero bias between two semi-infinite perfect crystals, from plane-wave PAW DFT in our DFT code, in r²SCAN, PBEsol and LAK (the meta-GGA of Lebeda, Aschebrock and Kümmel), all on one structure. The junction's potential comes from a slab of 241 atoms, with about 15 Å or more of each crystal, k-points that span 38 Å or more, a Gaussian smearing of 0.1 eV and no search for lower electronic states. Each crystal's potential comes from a bulk run of its own. The plane waves fade out smoothly around 450 eV in r²SCAN, 360 eV in PBEsol and 570 eV in LAK. The conductance per area, G, is averaged over the electrons' energies at 300 K, with the atoms at rest, and is summed over 475 inequivalent k-points in r²SCAN, which the program refined. With G₁ and G₂ the perfect crystals' ballistic conductances, the specific resistance is 1/G − (1/G₁ + 1/G₂)/2, a formula that takes the arriving electrons' directions to be randomised. 1 fΩ m² is 10⁻¹⁵ Ω m². In r²SCAN, PBEsol and LAK we left out the program's second self-consistent run, at 300 K and on refined k-points.", "structure_found_by": "The clean boundary is flat, ordered and at 0 K. 902 trials on interatomic potentials, ranked by the learned potential PET-MAD, proposed its forms. r²SCAN relaxed the best in a periodic bicrystal, whose boundaries are about 12 Å apart, and this is the lowest that ended soundly, or the simplest that ties with it. It was then set between two perfect crystals at r²SCAN's lattice, which were held at the offset of that bicrystal's grains, and r²SCAN relaxed the 24 Å between them again, in a slab with about 7 Å or more of each.", "tests": "On 15 ordered grain boundaries in 11 conductors, 25 Å of each crystal in the slab changed the resistance by at most 0.5%. Relaxing a region about 10 Å thicker around each of those boundaries changed its resistance by at most 2%. As a second code, SIESTA with TBtrans repeated 200 of our smaller ordered boundaries in PBEsol, on the same structures and by the same formula. Of those, 95 had a guest, and 183 were drawn at random. It gave no result on 2 more. Our DFT code's whole resistance differed from SIESTA's by a median 1.3%, and by at most 20%.", "lab_check": "This method missed its lab check. As a share of what measured polycrystals show for each boundary crossed, which is itself uncertain by up to twofold, the median resistance of clean coincidence boundaries was about 90% in Al, 20% in Cu and 20% in Ni. Against less certain measurements it was about 50% in Au and 80% in Mo. Aluminium's coherent twin resisted 9 times as much as in its one measurement, in each of two programs. Earlier studies by this method missed too, as real boundaries in bulk metals resisted more than the calculated ones.", "results": {"r²SCAN": {"specific_resistance_fOhm_m2": 0.338, "conductance_per_fOhm_m2": 0.992, "perfect_crystal's_ballistic_conductance_per_fOhm_m2": 1.49, "percent_of_channels_reflected": 33.6, "program's_estimate_of_the_k_sum's_error_in_the_conductance_percent": 0.8}, "PBEsol": {"specific_resistance_fOhm_m2": 0.339, "conductance_per_fOhm_m2": 0.9892, "perfect_crystal's_ballistic_conductance_per_fOhm_m2": 1.49, "percent_of_channels_reflected": 33.5, "program's_estimate_of_the_k_sum's_error_in_the_conductance_percent": 0.9}, "LAK": {"specific_resistance_fOhm_m2": 0.342, "conductance_per_fOhm_m2": 0.9896, "perfect_crystal's_ballistic_conductance_per_fOhm_m2": 1.5, "percent_of_channels_reflected": 33.9, "program's_estimate_of_the_k_sum's_error_in_the_conductance_percent": 0.8}}, "range_across_methods_as_percent_of_their_mean": 1.1, "resistivity_that_one_such_boundary_across_a_line_every_10_nm_would_add_uOhm_cm": {"r²SCAN": 3.38, "PBEsol": 3.39, "LAK": 3.42}, "copper_calculated_likewise": {"boundary": "Σ5 (210)[001] symmetric tilt boundary", "specific_resistance_fOhm_m2": {"r²SCAN": 0.142, "PBEsol": 0.14, "LAK": 0.146}, "this_boundary's_over_that": {"r²SCAN": 2.4, "PBEsol": 2.4, "LAK": 2.3}}, "the_boundary": {"about": "In r²SCAN, for the clean boundary in the periodic bicrystal. A bond joins atoms within 3.24 Å. An atom is disturbed if its neighbours lie, as a root mean square, over a tenth of the shortest bond from their places in either grain. The grains are distorted even in their middles, so the bicrystal's two boundaries interact. ", "lattice_constants_A": [2.704, 2.704, 4.262], "energy_J_m2": 1.679, "excess_volume_A3_per_A2": 0.22, "repeat's_area_A2": 60.2, "the_boundary's_plane_is": "a mirror", "disturbed_atoms_per_nm2": 18.3, "net_bonds_missing_per_nm2": 10.0, "shortest_distances_A": {"bicrystal": {"Ru–Ru": 2.25}, "bulk": {"Ru–Ru": 2.64}}}, "its_electrons": {"method": "r²SCAN", "percent_reflected_at_0.15_eV_below_the_Fermi_level_at_it_and_0.15_eV_above": [33, 33, 33], "least_and_most_Bader_charge_e": {"between_the_crystals": {"Ru": [-0.03, 0.02]}, "in_the_lower_crystal": {"Ru": 0.0}}}, "structure": {"repeat_in_the_plane_A": [[4.6836, 0.0, 0.0], [2.3418, 12.8583, 0.0]], "lower_crystal": {"fills_the_heights_below_A": -0.002, "vectors_A": [[4.6836, 0.0, 0.0], [-2.3418, 12.8583, 0.0], [0.0, -4.2387, 0.4482]], "atoms_A": [["Ru", 1.561, 1.06, 5.937], ["Ru", 3.122, -1.06, 6.161]]}, "atoms_between_A": [["Ru", 1.56, 4.73, 0.102], ["Ru", 3.124, 2.607, 0.324], ["Ru", 1.56, 0.484, 0.551], ["Ru", 5.467, 11.228, 0.788], ["Ru", 3.899, 9.115, 1.017], ["Ru", 5.464, 6.998, 1.233], ["Ru", 3.904, 4.876, 1.445], ["Ru", 0.781, 2.748, 1.663], ["Ru", 3.905, 0.625, 1.9], ["Ru", 3.122, 11.368, 2.141], ["Ru", 6.242, 9.258, 2.368], ["Ru", 3.121, 7.143, 2.578], ["Ru", 1.564, 5.018, 2.778], ["Ru", 3.122, 2.888, 2.995], ["Ru", 1.562, 0.763, 3.238], ["Ru", 5.464, 11.51, 3.497], ["Ru", 3.898, 9.402, 3.724], ["Ru", 5.463, 7.287, 3.922], ["Ru", 3.905, 5.161, 4.109], ["Ru", 0.781, 3.029, 4.317], ["Ru", 3.911, 0.9, 4.576], ["Ru", 3.124, 11.647, 4.846], ["Ru", 6.236, 9.547, 5.086], ["Ru", 3.121, 7.433, 5.273], ["Ru", 1.565, 5.308, 5.443], ["Ru", 3.127, 3.17, 5.65], ["Ru", 1.559, 1.036, 5.899], ["Ru", 5.468, 11.787, 6.227], ["Ru", 3.892, 9.69, 6.447], ["Ru", 5.458, 7.583, 6.628], ["Ru", 3.908, 5.457, 6.776], ["Ru", 0.778, 3.32, 6.949], ["Ru", 3.932, 1.17, 7.285], ["Ru", 3.128, 11.905, 7.595], ["Ru", 6.226, 9.83, 7.834], ["Ru", 3.115, 7.736, 7.978], ["Ru", 1.57, 5.6, 8.103], ["Ru", 3.125, 3.466, 8.265], ["Ru", 1.59, 1.312, 8.476], ["Ru", 5.458, 12.039, 9.016], ["Ru", 3.882, 9.962, 9.22], ["Ru", 5.459, 7.863, 9.36], ["Ru", 3.901, 5.742, 9.43], ["Ru", 0.768, 3.59, 9.535], ["Ru", 3.973, 1.441, 9.928], ["Ru", 3.116, 12.164, 10.356], ["Ru", 6.2, 10.123, 10.69], ["Ru", 3.108, 7.989, 10.734], ["Ru", 1.565, 5.84, 10.766], ["Ru", 3.143, 3.743, 10.845], ["Ru", 1.654, 1.617, 10.982], ["Ru", 5.493, 12.338, 12.097], ["Ru", 3.889, 10.207, 12.097], ["Ru", 5.445, 8.002, 12.097], ["Ru", 3.899, 5.877, 12.097], ["Ru", 0.738, 3.774, 12.097], ["Ru", 1.654, 1.617, 13.213], ["Ru", 3.143, 3.743, 13.349], ["Ru", 1.565, 5.84, 13.429], ["Ru", 3.108, 7.989, 13.46], ["Ru", 6.2, 10.123, 13.505], ["Ru", 3.116, 12.164, 13.838], ["Ru", 3.973, 1.441, 14.266], ["Ru", 0.768, 3.59, 14.659], ["Ru", 3.901, 5.742, 14.765], ["Ru", 5.459, 7.863, 14.835], ["Ru", 3.882, 9.962, 14.975], ["Ru", 5.458, 12.039, 15.178], ["Ru", 1.59, 1.312, 15.719], ["Ru", 3.125, 3.466, 15.93], ["Ru", 1.57, 5.6, 16.091], ["Ru", 3.115, 7.736, 16.216], ["Ru", 6.226, 9.83, 16.36], ["Ru", 3.128, 11.905, 16.599], ["Ru", 3.932, 1.17, 16.909], ["Ru", 0.778, 3.32, 17.245], ["Ru", 3.908, 5.457, 17.418], ["Ru", 5.458, 7.583, 17.567], ["Ru", 3.892, 9.69, 17.747], ["Ru", 5.468, 11.787, 17.967], ["Ru", 1.559, 1.036, 18.296], ["Ru", 3.127, 3.17, 18.544], ["Ru", 1.565, 5.308, 18.751], ["Ru", 3.121, 7.433, 18.921], ["Ru", 6.236, 9.547, 19.108], ["Ru", 3.124, 11.647, 19.348], ["Ru", 3.911, 0.9, 19.618], ["Ru", 0.781, 3.029, 19.878], ["Ru", 3.905, 5.161, 20.085], ["Ru", 5.463, 7.287, 20.272], ["Ru", 3.898, 9.402, 20.47], ["Ru", 5.464, 11.51, 20.698], ["Ru", 1.562, 0.763, 20.957], ["Ru", 3.122, 2.888, 21.199], ["Ru", 1.564, 5.018, 21.417], ["Ru", 3.121, 7.143, 21.616], ["Ru", 6.242, 9.258, 21.826], ["Ru", 3.122, 11.368, 22.053], ["Ru", 3.905, 0.625, 22.294], ["Ru", 0.781, 2.748, 22.532], ["Ru", 3.904, 4.876, 22.749], ["Ru", 5.464, 6.998, 22.961], ["Ru", 3.899, 9.115, 23.178], ["Ru", 5.467, 11.228, 23.407], ["Ru", 1.56, 0.484, 23.643], ["Ru", 3.124, 2.607, 23.87], ["Ru", 1.56, 4.73, 24.092]], "upper_crystal": {"fills_the_heights_above_A": 24.196, "vectors_A": [[-4.6836, 0.0, 0.0], [2.3418, -12.8583, 0.0], [0.0, 4.2387, 0.4482]], "atoms_A": [["Ru", 5.464, 11.799, 18.034], ["Ru", 3.903, 13.918, 18.258]]}}, "run_times": ["r²SCAN relaxation between two leads, in our DFT code (169 atoms): 23 s on one H200.", "r²SCAN transmission in our DFT code (241 atoms): 5,231 s on 32 vCPUs (AMD EPYC).", "PBEsol transmission in our DFT code (241 atoms): 7,471 s on 32 vCPUs (AMD EPYC).", "LAK transmission in our DFT code, in which at least one calculation stopped for want of memory (241 atoms): 550 s on 32 vCPUs (AMD EPYC).", "LAK transmission in our DFT code (241 atoms): 7,544 s on 32 vCPUs (Intel Xeon)."]}